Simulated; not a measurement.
{"formula": "Rb6Si10O23", "space_group": "Amm2", "property": "surface energy and band edges", "of": {"face": "(0 1 1)", "terminations": ["half a plane of O, with Rb2O2 at 0.73 Å beneath it as cut", "half a plane of O, with O at 0.56 Å beneath it as cut"]}, "method": {"name": "r²SCAN on a slab", "program": "dft"}, "notes": ["The cut leaves half of one plane on each side, and a face that ends in a whole plane can have very different values.", "The cut breaks 15.6 Rb–O (2.99 to 3.69 Å) and 2.6 Si–O (1.61 to 1.66 Å) bonds per nm², for the two new faces together.", "The slab's two sides differ, so its energy and stress are their means, and any pair of numbers is in the order of the terminations.", "The slab is bare and stoichiometric. A learned potential (PET-OMat) chose its cut.", "The remaining notes are on the crystal's structure and ground state.", "The gap in r²SCAN is typically 20 to 30% too narrow, by our tests."], "caution": "Some of these results are doubtful; see the notes after them.", "structure": {"cell": {"a": 8.122, "b": 16.454, "c": 9.348}, "sites": [["Rb", "2a", 0, 0, 0.0034], ["Rb", "2b", 0.5, 0, 0], ["Rb", "4d", 0, 0.121, 0.6343], ["Rb", "4e", 0.5, 0.1195, 0.6353], ["Si", "4c", 0.2001, 0, 0.3566], ["Si", "8f", 0.1898, 0.204, 0.9429], ["Si", "8f", 0.3117, 0.1697, 0.238], ["O", "2a", 0, 0, 0.3388], ["O", "4c", 0.2589, 0, 0.5161], ["O", "4d", 0, 0.2304, 0.9049], ["O", "4e", 0.5, 0.1743, 0.1809], ["O", "8f", 0.1993, 0.2138, 0.119], ["O", "8f", 0.2434, 0.1196, 0.8805], ["O", "8f", 0.2625, 0.0758, 0.2554], ["O", "8f", 0.2981, 0.2165, 0.3891]], "relaxed_in": "r²SCAN", "starting_structure": "a calculated one from the Materials Project", "slab": {"atoms": 117, "thickness_A": 24.4, "surface_cell": {"a": 8.12, "b": 9.46, "gamma": 90.0}}}, "values": {"mean_surface_energy_J_per_m2": null, "ionisation_energy_eV": null, "electron_affinity_eV": null}, "ground_state": {"method": "r²SCAN", "program": "dft", "energy_above_hull_meV_per_atom": 7, "magnetic_order": "none"}, "notes_on_the_results": {"notes": ["As cut, the slab has an electric field inside, from a polar cut or from charge that passes between its sides, and it wasn't relaxed. Another termination of this face needn't have one. Such a field tilts a slab's levels, and makes its energy depend on its thickness. So its figures are unreliable, and none is given as a value.", "The remaining notes are on the crystal's structure and ground state.", "Another structure of this formula, a measured one (COD 1528018) in space group Amm2 too but with its atoms arranged differently, lies 6 meV per atom below the crystal."], "on_the_method": {"known_error": "None applies, since it gives no value."}}, "run_times": {"this_property": ["The learned potential PET-OMat, first guess at the structure, which DFT may not use (39 atoms): 10 s on 4 vCPUs (AMD EPYC).", "The learned potential PET-OMat, screening and relaxations of candidate slabs, 6 runs: from 2.7 min (at most 128 atoms, 1 face) to 34 min (at most 128 atoms, 12 faces) on 16 vCPUs, summing to 66 min.", "r²SCAN single point, 21 runs: from 35 s (78 atoms, 9 k-points, cell with vacuum) to 6.8 min (117 atoms, 30 k-points, cell with vacuum) on 16 vCPUs, summing to 57 min.", "r²SCAN single point, 5 runs (39 atoms): from 24 s (3×3×3 k-mesh) to 55 s (30 k-points) on 4 vCPUs (AMD EPYC), summing to 3.0 min.", "r²SCAN relaxation in a fixed cell (78 atoms, 4 k-points, cell with vacuum, 28 steps): 1.9 min on 16 vCPUs (AMD EPYC).", "r²SCAN single point with band energies, 2 runs (39 atoms, bands at 1 k-point): 15 s (8 k-points) and 28 s (3×3×3 k-mesh) on 4 vCPUs (AMD EPYC).", "HSE06 single point (39 atoms, 8 k-points): 20 s on 16 vCPUs (AMD EPYC).", "Together these used 34 vCPU-hours.", "These runs were for 10 cuts of its faces together."]}}